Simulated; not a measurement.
{"formula": "NaBaP", "space_group": "P-62m", "property": "large polarons", "method": {"name": "r²SCAN+rVV10, by Fröhlich's model and Feynman's solution of it, from the band masses, the Born charges and the vibrations at Γ, with the response to a field in r²SCAN", "program": "dft", "known_error": "In our tests on six simple semiconductors and halides, the electrons' coupling lay within 20% of the value that follows from measurements in five (listed by Devreese, arXiv:cond-mat/0004497) and was half of it in CuCl (whose measured phonon we took from memory), and holes, edges of d or f bands and compounds of Pb, Bi or Po weren't tested."}, "notes": ["Masses are in electron masses, at the polar phonons' energy from each band edge, and α is the Fröhlich coupling. The model leaves out short-range forces, which can trap a carrier whatever its α.", "The remaining notes are on the crystal's structure and ground state.", "The gap in r²SCAN+rVV10 is typically 20 to 30% too narrow, by our tests."], "caution": "Some of these results are doubtful; see the notes after them.", "values": {"electron_frohlich_coupling": 1.09, "electron_polaron_binding_meV": 34, "electron_polaron_mass_m_e": 0.49, "hole_frohlich_coupling": 1.14, "hole_polaron_binding_meV": 36, "hole_polaron_mass_m_e": 0.5, "mean_longitudinal_polar_phonon_meV": 31}, "structure": {"cell": {"a": 7.902, "c": 4.67}, "sites": [["Na", "3f", 0.2417, 0, 0], ["Ba", "3g", 0.5859, 0, 0.5], ["P", "1b", 0, 0, 0.5], ["P", "2c", "1/3", "2/3", 0]], "relaxed_in": "r²SCAN+rVV10", "starting_structure": "a measured one from the Crystallography Open Database"}, "ground_state": {"method": "r²SCAN+rVV10", "program": "dft", "energy_above_hull_meV_per_atom": 0, "magnetic_order": "none"}, "notes_on_the_results": {"notes": ["ε∞ is 7.31 and ε₀ is 17.5, and 1/ε∞ − 1/ε₀, as a mean over directions, is 0.0796. The longitudinal polar modes that screen most lie at about 32 meV.", "Electrons, at Γ: the conductivity mass is 0.39, and α uses ⟨√m⟩² = 0.43. Summed over the polar modes, α is 1.09, and with a mean phonon of 31 meV the length √(ħ/2mω) is 17.0 Å. The polaron is bound by 34.2 meV, and its mass is 0.49. With the band's anisotropy, the coupling is taken to add to the polaron's mass as α = 1.21 would in a round band.", "Holes, at Γ: the conductivity mass is 0.39, and α uses ⟨√m⟩² = 0.47. Summed over the polar modes, α is 1.14, and with a mean phonon of 31 meV the length √(ħ/2mω) is 16.3 Å. The polaron is bound by 35.7 meV, and its mass is 0.50. With the band's anisotropy, the coupling is taken to add to the polaron's mass as α = 1.42 would in a round band. By direction and band, the masses run from about 0.18 to 0.87 or more, so one mass stands for them only roughly.", "With so narrow a calculated gap, ε∞ and a light band's mass can be far off, and the polarons' values with them."]}, "run_times": {"this_property": ["r²SCAN+rVV10 finite-difference Γ-point phonons with their ground state (9 atoms, 112 k-points): 43 s on 16 vCPUs (AMD EPYC).", "r²SCAN DFPT permittivity and Born charges with their ground state (9 atoms, 112 k-points, further k-points of its own for the field's response): 29 s on 16 vCPUs (AMD EPYC).", "r²SCAN+rVV10 single point with band energies, 2 runs (9 atoms, 45 k-points): 8 s (bands at 4 k-points) and 18 s (bands at 42 k-points) on 4 vCPUs (AMD EPYC).", "Together these used 21 vCPU-minutes."]}}